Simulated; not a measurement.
{"series": "A molecule breaks one of a surface atom's bonds (the etchant: HCl; the proton's relay: none; the surface: Si(100)-(2×1), with one H on each dimer atom; the site: 1; the bond: to *SiH (a dimer bond); the atom's end groups: H; the atom's bonds to the solid: 3)", "what_changes": "the O atoms in its back bonds", "about": "These values are gathered from the members' own records, and the series may have further members that aren't given here. A pair of members is compared in the methods that have both. The methods disagree on it if two put it in opposite orders, each by more than any stated margin, and it's otherwise too close to tell if one is within that margin. Signs are counted likewise. A percentage is null where the mean size is within the margin. Agreement between methods doesn't show that they're right.", "quantities": [{"quantity": "the barrier from the lowest earlier minimum on the surface to the saddle, in eV", "methods_and_checks": ["Plane-wave PAW DFT on slabs in the DFT code, with no zero-point terms. A learned potential proposed the structures, r²SCAN+rVV10 converged them, and any other method is a single point on those. Where 17 saddles from the same search were set against experiments, mostly for small molecules on silicon and metals, r²SCAN+rVV10's energy from the gas was off by 0.38 eV on average (70% of their mean size), and too low in 16. Against seven measured activation energies of eliminations from silanes, halodisilanes and germanes in the gas, r²SCAN+rVV10 with zero-point terms was off by 0.18 eV on average (8%), and missed our mark on the changes between like reactions (0.28 eV off, or about 100% of their mean size). On those molecules ωB97M-V (7%) and CCSD(T) (5%) met our marks. The highest step of one atom's removal didn't predict the measured activation energies of eight whole etches of Si and SiO₂, and missed our mark. Three of those, all by halogens or their atoms, had a stage for which no path to a stable product was found, and the other five were off by 0.8 eV on average (about 80%). RPBE has no dispersion term, so can put a state that dispersion binds, as it does a large adsorbed molecule, far too high. The methods' agreement is therefore also counted without it. A value “on a cluster” is a hybrid's on the slab, corrected to the named method on a cluster that is cut from it, and so isn't independent of that hybrid's."], "members": [{"member": "0", "note": "Its own record lists a doubt.", "r²SCAN+rVV10": 1.31, "CCSD(T) on a cluster": 1.58, "HSE06-D3(BJ)": 1.42, "rev-vdW-DF2": 1.21, "RPBE": 1.52, "ωB97M-V": 1.51}, {"member": "1", "note": "Its own record lists a doubt.", "r²SCAN+rVV10": 1.51, "CCSD(T) on a cluster": 1.8, "HSE06-D3(BJ)": 1.64, "rev-vdW-DF2": 1.44, "RPBE": 1.59, "ωB97M-V": 1.73}, {"member": "2", "note": "Its own record lists a doubt.", "r²SCAN+rVV10": 1.31, "CCSD(T) on a cluster": 1.65, "HSE06-D3(BJ)": 1.46, "rev-vdW-DF2": 1.27, "RPBE": 1.39, "ωB97M-V": 1.56}], "agreement": {"margin": 0.03, "all methods but CCSD(T) on a cluster and RPBE": {"on_each_member's_sign": {"agree": 3, "disagree": 0}, "on_each_pair's_order": {"agree": 2, "disagree": 0, "too_close_to_tell": 1}}, "all methods": {"on_each_member's_sign": {"agree": 3, "disagree": 0}, "on_each_pair's_order": {"agree": 2, "disagree": 1}}, "HSE06-D3(BJ) against r²SCAN+rVV10": {"on_each_member's_sign": {"agree": 3, "disagree": 0}, "on_each_pair's_order": {"agree": 2, "disagree": 0, "too_close_to_tell": 1}, "mean_difference": 0.13, "mean_absolute_difference_as_percent_of_the_mean_size": 9.4, "mean_absolute_difference_in_changes_between_members_as_percent_of_their_mean_size": 20.0}, "rev-vdW-DF2 against r²SCAN+rVV10": {"on_each_member's_sign": {"agree": 3, "disagree": 0}, "on_each_pair's_order": {"agree": 2, "disagree": 0, "too_close_to_tell": 1}, "mean_difference": -0.07, "mean_absolute_difference_as_percent_of_the_mean_size": 5.1, "mean_absolute_difference_in_changes_between_members_as_percent_of_their_mean_size": 30.0}, "ωB97M-V against r²SCAN+rVV10": {"on_each_member's_sign": {"agree": 3, "disagree": 0}, "on_each_pair's_order": {"agree": 2, "disagree": 0, "too_close_to_tell": 1}, "mean_difference": 0.223, "mean_absolute_difference_as_percent_of_the_mean_size": 16.2, "mean_absolute_difference_in_changes_between_members_as_percent_of_their_mean_size": 25.0}, "CCSD(T) on a cluster against r²SCAN+rVV10": {"on_each_member's_sign": {"agree": 3, "disagree": 0}, "on_each_pair's_order": {"agree": 2, "disagree": 0, "too_close_to_tell": 1}, "mean_difference": 0.3, "mean_absolute_difference_as_percent_of_the_mean_size": 21.8, "mean_absolute_difference_in_changes_between_members_as_percent_of_their_mean_size": 35.0}, "RPBE against r²SCAN+rVV10": {"on_each_member's_sign": {"agree": 3, "disagree": 0}, "on_each_pair's_order": {"agree": 2, "disagree": 0, "too_close_to_tell": 1}, "mean_difference": 0.123, "mean_absolute_difference_as_percent_of_the_mean_size": 9.0, "mean_absolute_difference_in_changes_between_members_as_percent_of_their_mean_size": 65.0}}}, {"quantity": "the largest rise on the whole way from the reactants to the products, any desorption included, in eV", "methods_and_checks": ["Plane-wave PAW DFT on slabs in the DFT code, with no zero-point terms. A learned potential proposed the structures, r²SCAN+rVV10 converged them, and any other method is a single point on those. Where 17 saddles from the same search were set against experiments, mostly for small molecules on silicon and metals, r²SCAN+rVV10's energy from the gas was off by 0.38 eV on average (70% of their mean size), and too low in 16. Against seven measured activation energies of eliminations from silanes, halodisilanes and germanes in the gas, r²SCAN+rVV10 with zero-point terms was off by 0.18 eV on average (8%), and missed our mark on the changes between like reactions (0.28 eV off, or about 100% of their mean size). On those molecules ωB97M-V (7%) and CCSD(T) (5%) met our marks. The highest step of one atom's removal didn't predict the measured activation energies of eight whole etches of Si and SiO₂, and missed our mark. Three of those, all by halogens or their atoms, had a stage for which no path to a stable product was found, and the other five were off by 0.8 eV on average (about 80%). RPBE has no dispersion term, so can put a state that dispersion binds, as it does a large adsorbed molecule, far too high. The methods' agreement is therefore also counted without it. A value “on a cluster” is a hybrid's on the slab, corrected to the named method on a cluster that is cut from it, and so isn't independent of that hybrid's."], "members": [{"member": "0", "note": "Its own record lists a doubt.", "r²SCAN+rVV10": 1.31, "CCSD(T) on a cluster": 1.58, "HSE06-D3(BJ)": 1.42, "rev-vdW-DF2": 1.21, "RPBE": 1.59, "ωB97M-V": 1.51}, {"member": "1", "note": "Its own record lists a doubt.", "r²SCAN+rVV10": 1.51, "CCSD(T) on a cluster": 1.8, "HSE06-D3(BJ)": 1.64, "rev-vdW-DF2": 1.44, "RPBE": 1.59, "ωB97M-V": 1.73}, {"member": "2", "note": "Its own record lists a doubt.", "r²SCAN+rVV10": 1.31, "CCSD(T) on a cluster": 1.65, "HSE06-D3(BJ)": 1.46, "rev-vdW-DF2": 1.27, "RPBE": 1.46, "ωB97M-V": 1.56}], "agreement": {"margin": 0.03, "all methods but CCSD(T) on a cluster and RPBE": {"on_each_member's_sign": {"agree": 3, "disagree": 0}, "on_each_pair's_order": {"agree": 2, "disagree": 0, "too_close_to_tell": 1}}, "all methods": {"on_each_member's_sign": {"agree": 3, "disagree": 0}, "on_each_pair's_order": {"agree": 1, "disagree": 1, "too_close_to_tell": 1}}, "HSE06-D3(BJ) against r²SCAN+rVV10": {"on_each_member's_sign": {"agree": 3, "disagree": 0}, "on_each_pair's_order": {"agree": 2, "disagree": 0, "too_close_to_tell": 1}, "mean_difference": 0.13, "mean_absolute_difference_as_percent_of_the_mean_size": 9.4, "mean_absolute_difference_in_changes_between_members_as_percent_of_their_mean_size": 20.0}, "rev-vdW-DF2 against r²SCAN+rVV10": {"on_each_member's_sign": {"agree": 3, "disagree": 0}, "on_each_pair's_order": {"agree": 2, "disagree": 0, "too_close_to_tell": 1}, "mean_difference": -0.07, "mean_absolute_difference_as_percent_of_the_mean_size": 5.1, "mean_absolute_difference_in_changes_between_members_as_percent_of_their_mean_size": 30.0}, "ωB97M-V against r²SCAN+rVV10": {"on_each_member's_sign": {"agree": 3, "disagree": 0}, "on_each_pair's_order": {"agree": 2, "disagree": 0, "too_close_to_tell": 1}, "mean_difference": 0.223, "mean_absolute_difference_as_percent_of_the_mean_size": 16.2, "mean_absolute_difference_in_changes_between_members_as_percent_of_their_mean_size": 25.0}, "CCSD(T) on a cluster against r²SCAN+rVV10": {"on_each_member's_sign": {"agree": 3, "disagree": 0}, "on_each_pair's_order": {"agree": 2, "disagree": 0, "too_close_to_tell": 1}, "mean_difference": 0.3, "mean_absolute_difference_as_percent_of_the_mean_size": 21.8, "mean_absolute_difference_in_changes_between_members_as_percent_of_their_mean_size": 35.0}, "RPBE against r²SCAN+rVV10": {"on_each_member's_sign": {"agree": 3, "disagree": 0}, "on_each_pair's_order": {"agree": 1, "disagree": 0, "too_close_to_tell": 2}, "mean_difference": 0.17, "mean_absolute_difference_as_percent_of_the_mean_size": 12.3, "mean_absolute_difference_in_changes_between_members_as_percent_of_their_mean_size": 100.0}}}, {"quantity": "the saddle's energy from the gas, in eV", "methods_and_checks": ["Plane-wave PAW DFT on slabs in the DFT code, with no zero-point terms. A learned potential proposed the structures, r²SCAN+rVV10 converged them, and any other method is a single point on those. Where 17 saddles from the same search were set against experiments, mostly for small molecules on silicon and metals, r²SCAN+rVV10's energy from the gas was off by 0.38 eV on average (70% of their mean size), and too low in 16. Against seven measured activation energies of eliminations from silanes, halodisilanes and germanes in the gas, r²SCAN+rVV10 with zero-point terms was off by 0.18 eV on average (8%), and missed our mark on the changes between like reactions (0.28 eV off, or about 100% of their mean size). On those molecules ωB97M-V (7%) and CCSD(T) (5%) met our marks. The highest step of one atom's removal didn't predict the measured activation energies of eight whole etches of Si and SiO₂, and missed our mark. Three of those, all by halogens or their atoms, had a stage for which no path to a stable product was found, and the other five were off by 0.8 eV on average (about 80%). RPBE has no dispersion term, so can put a state that dispersion binds, as it does a large adsorbed molecule, far too high. The methods' agreement is therefore also counted without it. A value “on a cluster” is a hybrid's on the slab, corrected to the named method on a cluster that is cut from it, and so isn't independent of that hybrid's."], "members": [{"member": "0", "note": "Its own record lists a doubt.", "r²SCAN+rVV10": 1.18, "CCSD(T) on a cluster": 1.44, "HSE06-D3(BJ)": 1.26, "rev-vdW-DF2": 1.08, "RPBE": 1.59, "ωB97M-V": 1.36}, {"member": "1", "note": "Its own record lists a doubt.", "r²SCAN+rVV10": 1.21, "CCSD(T) on a cluster": 1.51, "HSE06-D3(BJ)": 1.3, "rev-vdW-DF2": 1.14, "RPBE": 1.61, "ωB97M-V": 1.44}, {"member": "2", "note": "Its own record lists a doubt.", "r²SCAN+rVV10": 1.03, "CCSD(T) on a cluster": 1.37, "HSE06-D3(BJ)": 1.14, "rev-vdW-DF2": 1.0, "RPBE": 1.46, "ωB97M-V": 1.29}], "agreement": {"margin": 0.03, "all methods but CCSD(T) on a cluster and RPBE": {"on_each_member's_sign": {"agree": 3, "disagree": 0}, "on_each_pair's_order": {"agree": 2, "disagree": 0, "too_close_to_tell": 1}}, "all methods": {"on_each_member's_sign": {"agree": 3, "disagree": 0}, "on_each_pair's_order": {"agree": 2, "disagree": 0, "too_close_to_tell": 1}}, "HSE06-D3(BJ) against r²SCAN+rVV10": {"on_each_member's_sign": {"agree": 3, "disagree": 0}, "on_each_pair's_order": {"agree": 2, "disagree": 0, "too_close_to_tell": 1}, "mean_difference": 0.0933, "mean_absolute_difference_as_percent_of_the_mean_size": 8.2, "mean_absolute_difference_in_changes_between_members_as_percent_of_their_mean_size": 16.7}, "rev-vdW-DF2 against r²SCAN+rVV10": {"on_each_member's_sign": {"agree": 3, "disagree": 0}, "on_each_pair's_order": {"agree": 2, "disagree": 0, "too_close_to_tell": 1}, "mean_difference": -0.0667, "mean_absolute_difference_as_percent_of_the_mean_size": 5.8, "mean_absolute_difference_in_changes_between_members_as_percent_of_their_mean_size": 38.9}, "ωB97M-V against r²SCAN+rVV10": {"on_each_member's_sign": {"agree": 3, "disagree": 0}, "on_each_pair's_order": {"agree": 2, "disagree": 0, "too_close_to_tell": 1}, "mean_difference": 0.223, "mean_absolute_difference_as_percent_of_the_mean_size": 19.6, "mean_absolute_difference_in_changes_between_members_as_percent_of_their_mean_size": 44.4}, "CCSD(T) on a cluster against r²SCAN+rVV10": {"on_each_member's_sign": {"agree": 3, "disagree": 0}, "on_each_pair's_order": {"agree": 2, "disagree": 0, "too_close_to_tell": 1}, "mean_difference": 0.3, "mean_absolute_difference_as_percent_of_the_mean_size": 26.3, "mean_absolute_difference_in_changes_between_members_as_percent_of_their_mean_size": 44.4}, "RPBE against r²SCAN+rVV10": {"on_each_member's_sign": {"agree": 3, "disagree": 0}, "on_each_pair's_order": {"agree": 2, "disagree": 0, "too_close_to_tell": 1}, "mean_difference": 0.413, "mean_absolute_difference_as_percent_of_the_mean_size": 36.3, "mean_absolute_difference_in_changes_between_members_as_percent_of_their_mean_size": 16.7}}}, {"quantity": "the adsorption energy, in eV", "methods_and_checks": ["Plane-wave PAW DFT on slabs in the DFT code, with no zero-point terms. A learned potential proposed the structures, r²SCAN+rVV10 converged them, and any other method is a single point on those. Where 17 saddles from the same search were set against experiments, mostly for small molecules on silicon and metals, r²SCAN+rVV10's energy from the gas was off by 0.38 eV on average (70% of their mean size), and too low in 16. Against seven measured activation energies of eliminations from silanes, halodisilanes and germanes in the gas, r²SCAN+rVV10 with zero-point terms was off by 0.18 eV on average (8%), and missed our mark on the changes between like reactions (0.28 eV off, or about 100% of their mean size). On those molecules ωB97M-V (7%) and CCSD(T) (5%) met our marks. The highest step of one atom's removal didn't predict the measured activation energies of eight whole etches of Si and SiO₂, and missed our mark. Three of those, all by halogens or their atoms, had a stage for which no path to a stable product was found, and the other five were off by 0.8 eV on average (about 80%). RPBE has no dispersion term, so can put a state that dispersion binds, as it does a large adsorbed molecule, far too high. The methods' agreement is therefore also counted without it. A value “on a cluster” is a hybrid's on the slab, corrected to the named method on a cluster that is cut from it, and so isn't independent of that hybrid's."], "members": [{"member": "0", "note": "Its own record lists a doubt.", "r²SCAN+rVV10": -0.13, "RPBE": 0.08}, {"member": "1", "note": "Its own record lists a doubt.", "r²SCAN+rVV10": -0.29, "CCSD(T) on a cluster": -0.29, "HSE06-D3(BJ)": -0.34, "rev-vdW-DF2": -0.3, "RPBE": 0.03, "ωB97M-V": -0.29}, {"member": "2", "note": "Its own record lists a doubt.", "r²SCAN+rVV10": -0.27, "CCSD(T) on a cluster": -0.27, "HSE06-D3(BJ)": -0.32, "rev-vdW-DF2": -0.27, "RPBE": 0.07, "ωB97M-V": -0.28}]}, {"quantity": "the reaction energy, in eV", "methods_and_checks": ["Plane-wave PAW DFT on slabs in the DFT code, with no zero-point terms. A learned potential proposed the structures, r²SCAN+rVV10 converged them, and any other method is a single point on those. Where 17 saddles from the same search were set against experiments, mostly for small molecules on silicon and metals, r²SCAN+rVV10's energy from the gas was off by 0.38 eV on average (70% of their mean size), and too low in 16. Against seven measured activation energies of eliminations from silanes, halodisilanes and germanes in the gas, r²SCAN+rVV10 with zero-point terms was off by 0.18 eV on average (8%), and missed our mark on the changes between like reactions (0.28 eV off, or about 100% of their mean size). On those molecules ωB97M-V (7%) and CCSD(T) (5%) met our marks. The highest step of one atom's removal didn't predict the measured activation energies of eight whole etches of Si and SiO₂, and missed our mark. Three of those, all by halogens or their atoms, had a stage for which no path to a stable product was found, and the other five were off by 0.8 eV on average (about 80%). RPBE has no dispersion term, so can put a state that dispersion binds, as it does a large adsorbed molecule, far too high. The methods' agreement is therefore also counted without it. A value “on a cluster” is a hybrid's on the slab, corrected to the named method on a cluster that is cut from it, and so isn't independent of that hybrid's."], "members": [{"member": "0", "note": "Its own record lists a doubt.", "r²SCAN+rVV10": -0.94, "CCSD(T) on a cluster": -0.94, "HSE06-D3(BJ)": -0.93, "rev-vdW-DF2": -0.89, "RPBE": -0.43, "ωB97M-V": -1.02}, {"member": "1", "note": "Its own record lists a doubt.", "r²SCAN+rVV10": -1.28, "CCSD(T) on a cluster": -1.31, "HSE06-D3(BJ)": -1.25, "rev-vdW-DF2": -1.18, "RPBE": -0.72, "ωB97M-V": -1.38}, {"member": "2", "note": "Its own record lists a doubt.", "r²SCAN+rVV10": -1.51, "CCSD(T) on a cluster": -1.54, "HSE06-D3(BJ)": -1.44, "rev-vdW-DF2": -1.43, "RPBE": -1.03, "ωB97M-V": -1.6}], "agreement": {"margin": 0.03, "all methods but CCSD(T) on a cluster and RPBE": {"on_each_member's_sign": {"agree": 3, "disagree": 0}, "on_each_pair's_order": {"agree": 3, "disagree": 0}}, "all methods": {"on_each_member's_sign": {"agree": 3, "disagree": 0}, "on_each_pair's_order": {"agree": 3, "disagree": 0}}, "HSE06-D3(BJ) against r²SCAN+rVV10": {"on_each_member's_sign": {"agree": 3, "disagree": 0}, "on_each_pair's_order": {"agree": 3, "disagree": 0}, "mean_difference": 0.0367, "mean_absolute_difference_as_percent_of_the_mean_size": 2.9, "mean_absolute_difference_in_changes_between_members_as_percent_of_their_mean_size": 10.5}, "rev-vdW-DF2 against r²SCAN+rVV10": {"on_each_member's_sign": {"agree": 3, "disagree": 0}, "on_each_pair's_order": {"agree": 3, "disagree": 0}, "mean_difference": 0.0767, "mean_absolute_difference_as_percent_of_the_mean_size": 6.2, "mean_absolute_difference_in_changes_between_members_as_percent_of_their_mean_size": 8.8}, "ωB97M-V against r²SCAN+rVV10": {"on_each_member's_sign": {"agree": 3, "disagree": 0}, "on_each_pair's_order": {"agree": 3, "disagree": 0}, "mean_difference": -0.09, "mean_absolute_difference_as_percent_of_the_mean_size": 7.2, "mean_absolute_difference_in_changes_between_members_as_percent_of_their_mean_size": 3.5}, "CCSD(T) on a cluster against r²SCAN+rVV10": {"on_each_member's_sign": {"agree": 3, "disagree": 0}, "on_each_pair's_order": {"agree": 3, "disagree": 0}, "mean_difference": -0.02, "mean_absolute_difference_as_percent_of_the_mean_size": 1.6, "mean_absolute_difference_in_changes_between_members_as_percent_of_their_mean_size": 5.3}, "RPBE against r²SCAN+rVV10": {"on_each_member's_sign": {"agree": 3, "disagree": 0}, "on_each_pair's_order": {"agree": 3, "disagree": 0}, "mean_difference": 0.517, "mean_absolute_difference_as_percent_of_the_mean_size": 41.6, "mean_absolute_difference_in_changes_between_members_as_percent_of_their_mean_size": 14.0}}}]}